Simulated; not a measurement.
{"formula": "PdAgAu", "space_group": "C2", "property": "optical response and colour of a metal", "method": {"name": "r²SCAN", "program": "dft", "known_error": "In our tests on 21 metals, its reflectance near 633 nm missed the measured one by 4 percentage points in the median, but by 19 to 28 in copper, TiN and AuAl₂, and in an earlier test by 38 in VN."}, "notes": ["The spectrum is that of independent particles, without local fields or spin–orbit coupling. The free electrons' damping isn't calculated, but taken as 0.1 eV. The transitions between bands are smeared by 0.1 eV, and their lifetimes, which would smooth peaks and dips, are left out.", "A reflectance is a flat surface's at normal incidence, and the colour is that of its mirror reflection in daylight. They and ε are means over polarisations. The film is free-standing and has that mean ε, and the sunlight is AM1.5G. The sphere is far smaller than the wavelength, and a value for a range is a mean over photon energy.", "r²SCAN puts the filled d bands of Ag and Au too high, so any transitions from them begin too low, in a true metal by some tenths of an eV.", "The lowest plasmon is taken as the first energy at which ε₁ rises through zero with an ε₂ under 2, or under 5 if that zero is sharp."], "structure": {"cell": {"a": 4.947, "b": 8.574, "c": 4.95, "beta": 109.79}, "sites": [["Pd", "2a", 0, 0, 0], ["Pd", "2a", 0, 0.335, 0], ["Ag", "2b", 0, 0.1688, 0.5], ["Ag", "2b", 0, 0.5012, 0.5], ["Au", "2a", 0, 0.6681, 0], ["Au", "2b", 0, 0.8379, 0.5]], "relaxed_in": "r²SCAN", "starting_structure": "a guess, made by putting other elements into another crystal's structure, and relaxing or resizing it with learned potentials"}, "values": {"unscreened_plasma_energy_of_free_electrons_eV": 6.26, "least_unscreened_plasma_energy_over_polarisations_eV": 6.15, "polarisation_of_plasmon_and_onset": "none, as they are those of the mean ε", "lowest_plasmon_eV": null, "interband_onset_eV": null, "reflectance_percent": {"450 nm": 53, "550 nm": 58, "633 nm": 60, "650 nm": 61}, "permittivity_at_633_nm": {"ε1": -6.9, "ε2": 16}, "interband_ε2": {"0.5 eV": 34, "0.75 eV": 18, "1 eV": 19, "1.25 eV": 18, "1.5 eV": 17, "2 eV": 15, "3 eV": 9.8, "5 eV": 4.7}, "plasmonic_quality_−ε1/ε2_at_633_nm": 0.43, "colour_CIELAB": {"L*": 81, "a*": 0, "b*": 5, "C*": 5}, "sunlight_absorbed_by_an_opaque_piece_percent": 34, "daylight_through_a_10_nm_film_percent": 29, "width_of_hyperbolic_range_eV": 0.0, "absorption_of_a_small_sphere_in_water_um2_per_um3": {"400 to 700 nm": 21, "700 to 1350 nm": 5.8}, "mean_interband_ε2_from_800_to_2500_nm": 19}, "ground_state": {"method": "r²SCAN", "program": "dft", "energy_above_hull_meV_per_atom": 0, "magnetic_order": "none"}, "notes_on_the_results": {"notes": ["The DFT code found the electrons' ground state again for the spectrum, with its own PAW datasets, at the structure that an earlier build had relaxed. The spectrum's ε₁ includes, at each photon energy, the part from the empty bands above those that are summed, and from the atoms' cores where their datasets allow that.", "The free electrons' plasma energy is 6.26 eV (6.4 nearly perpendicular to the bc plane, 6.3 at 8° from c and 6.2 along b). The mean ε₁ first rises through zero at 6.32 eV, but with an ε₂ of 3.6 that is too damped to count as a plasmon. With such a loss a zero counts only if its width is under a fifth of its energy, and this one's width is more than that energy. The mean ε has no plasmon up to 24 eV.", "The mean ε₂ of the transitions between bands is already over 1 at 0.3 eV, the lowest energy that is looked at, so no onset is given.", "At 633 nm, depending on the polarisation, the reflectance runs from 58 to 63%, a contrast of 5 points.", "The absorption of a small sphere of it in water has no strong, clear peak between 0.5 and 5 eV, but rises to 90 μm² per μm³ by 5 eV. The sphere's plasmon needs ε₁ near −3.5 and a small ε₂.", "From 6.14 eV to 6.42 eV, ε₁ is negative for one polarisation and positive for another. But to count as hyperbolic it has to be larger in size than ε₂ in both, and no such range is 0.05 eV wide. Within that stretch it comes nearest at 6.30 eV, where ε is −0.05 + 3.6i along b and 0.04 + 3.5i at 50° from a."]}, "run_times": {"this_property": ["r²SCAN single point with independent-particle optics (6 atoms, 600 k-points, 43 empty bands, k·p interpolation between the k-points): 3.3 min on 16 vCPUs (Intel Xeon)."]}}